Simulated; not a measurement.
{"formula": "CrCoSi", "space_group": "Pnma", "property": "magnetic ground state among collinear orders", "method": {"name": "r²SCAN", "program": "dft", "known_error": "On insulators without a U in our tests, it told rightly whether a magnet has a net moment or is an antiferromagnet in 124 of 135, missed measured ordered moments by 0.4 μB on average, and gave an order to 9 of 22 that really have none. Its competing phases and elements may have used one too. Put on one zero, their energies agreed within 0.13 meV per atom in nine of ten, but about one magnetic run in fifty ended in another state."}, "notes": ["The moments are spins alone, and a site's is that within a sphere whose radius is about 0.4 of its atom's shortest bond.", "In an intermetallic compound, boride, carbide or silicide of a transition metal, the gap in r²SCAN can be too wide as well as too narrow."], "caution": "Some of these results are doubtful; see the notes after them.", "values": {"magnetic_order": "antiferromagnetic", "kind_of_order_is_decided_in_this_method": true, "net_moment_μB_per_formula_unit": 0.0, "site_moments_μB": {"Cr": [2.72, -2.72], "Co": [0.31, -0.31]}, "list_of_orders": [{"order": "the ground state's order (spins opposed in all of the Cr–Cr pairs at 2.92 Å, all at 3.23 Å and all at 6.65 Å)", "energy_meV_per_magnetic_atom": -199}, {"order": "spins opposed in all of the Cr–Cr pairs at 2.92 Å, half at 3.23 Å and all at 6.65 Å", "energy_meV_per_magnetic_atom": -129}, {"order": "spins opposed in all of the Cr–Cr pairs at 2.92 Å, half at 3.23 Å and none at 6.65 Å", "energy_meV_per_magnetic_atom": -115}, {"order": "spins opposed in half of the Cr–Cr pairs at 2.92 Å, half at 3.23 Å and half at 6.65 Å", "energy_meV_per_magnetic_atom": -105}, {"order": "parallel spins", "energy_meV_per_magnetic_atom": 0}]}, "structure": {"cell": {"a": 5.824, "b": 3.672, "c": 6.71}, "sites": [["Cr", "4c", 0.0205, 0.25, 0.1838], ["Co", "4c", 0.1485, 0.25, 0.5598], ["Si", "4c", 0.2715, 0.25, 0.877]], "relaxed_in": "r²SCAN", "starting_structure": "a calculated one from the Materials Project"}, "ground_state": {"method": "r²SCAN", "program": "dft", "energy_above_hull_meV_per_atom": 0}, "notes_on_the_results": {"notes": ["By their coarse meshes of k-points, the list's energies can be several meV off.", "Spins are opposed in all of the Cr–Cr pairs at 3.04 Å and in all at 3.08 Å. The spins form alternating (101) layers, 1.6 to 2.8 Å apart.", "This is the lowest state found from 53 collinear starts. The list's distances and energies, per Cr, are from rougher runs with fewer k-points, on the structure relaxed from parallel spins. With the two compared states relaxed and with the full k-points, this state lies 255 meV per Cr below parallel spins. The list leaves out further states, from −104 up. In the list, the states at −129, −105 and 0 are metals."]}}